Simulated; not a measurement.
{"formula": "Na3Cr2ZrSe6", "space_group": "C2/m", "property": "relaxed structure and formation energy", "method": {"name": "r²SCAN", "program": "dft", "known_error": "On magnetic metals in our tests, it missed measured formation enthalpies by 0.08 eV per atom and volumes by 2% on average. Its competing phases and elements may have used any of our builds. Put on one zero, their energies agreed within 0.13 meV per atom in nine of ten, but about one magnetic run in fifty ended in another state."}, "notes": ["A learned potential took the relaxation's first steps, and DFT finished it. No distortion of lower symmetry was looked for, except any that an order of spins or orbitals brings, so the crystal may be unstable against one.", "The hull is built from a list of measured and predicted phases of these elements, in the same method. Most of those were relaxed by a learned potential and then loosely by DFT, which in a few left the potential's cell as it was.", "In our tests the cohesive energies of 22 transition metals missed by 0.4 eV per atom on average, and a compound carries its elements' errors in proportion.", "The states at the Fermi level are averaged over about 0.1 eV.", "A label such as Na1 counts that element's sites, in the structure's order.", "Our list of phases has no other structure of this formula, so none was compared.", "Without a U, r²SCAN can turn an insulating sulfide or selenide with moments into a metal, as r²SCAN did GaV₄S₈ in our tests, though most such metals had no gap in HSE06 either.", "r²SCAN can give a metal moments that are too large, or that the real one lacks, and can choose the wrong order.", "r²SCAN puts the magnetic metals Cr, Fe and Co too low in energy beside many of their compounds, so this crystal's energy above the hull may be too high."], "caution": "Some of these results are doubtful; see the notes after them.", "values": {"formation_energy_eV_per_atom": -1.234, "energy_above_hull_meV_per_atom": 30, "cohesive_energy_eV_per_atom": 3.82, "band_gap_eV": 0.0, "states_at_fermi_level_per_eV_per_atom": 0.43, "unenhanced_sommerfeld_coefficient_mJ_per_K2_per_mol_of_atoms": 1.02, "density_g_per_cm3": 4.65, "volume_Å3_per_atom": 21.97, "magnetic_order": "ferromagnetic", "kind_of_order_is_decided_in_this_method": false, "net_moment_μB_per_formula_unit": 7.0, "dimensions_of_bonding": 3, "is_polar": false, "nearest_neighbours_Å": {"Cr–Se": 2.6, "Zr–Se": 2.68, "Na–Se": 2.92}, "neighbours": {"Na1": "6 Se (2 at 2.92 and 4 at 2.98 Å) [NaSe₆ octahedron, angles 79 to 101°]", "Na2": "6 Se (2 at 2.95, 2 at 2.98 and 2 at 2.99 Å) [NaSe₆ octahedron, angles 80 to 100°]", "Cr": "6 Se (2 at 2.60 and 4 at 2.65 Å) [CrSe₆ octahedron, angles 86 to 93°]", "Zr": "6 Se (2 at 2.68 and 4 at 2.71 Å) [ZrSe₆ octahedron, angles 86 to 94°]", "Se1": "2 Cr at 2.65 Å, 1 Zr at 2.68 Å and 3 Na (1 at 2.92 and 2 at 2.98 Å)", "Se2": "2 Cr at 2.60 and 2.65 Å, 1 Zr at 2.71 Å and 3 Na (1 at 2.95, 1 at 2.98 and 1 at 2.99 Å)"}, "shortest_distances_of_other_pairs_Å": {"Na–Na": 3.81, "Cr–Cr": 3.83, "Cr–Zr": 3.84}, "lowest_mixture_of_other_formulas": [{"formula": "Na2ZrSe3", "space_group": "C2/m", "share_of_atoms": 0.5, "formation_energy_eV_per_atom": -1.549, "structure_is_from": "the Materials Project"}, {"formula": "NaCrSe2", "space_group": "R-3m", "share_of_atoms": 0.333, "formation_energy_eV_per_atom": -1.105, "structure_is_from": "the Materials Project"}, {"formula": "Cr3Se4", "space_group": "C2/m", "share_of_atoms": 0.146, "formation_energy_eV_per_atom": -0.826, "structure_is_from": "the Materials Project"}, {"formula": "Cr", "share_of_atoms": 0.021}], "energy_above_that_mixture_meV_per_atom": 30}, "structure": {"cell": {"a": 6.64, "b": 11.568, "c": 7.199, "beta": 107.55}, "sites": [["Na", "2a", 0, 0, 0], ["Na", "4g", 0, 0.3352, 0], ["Cr", "4h", 0, 0.1674, 0.5], ["Zr", "2d", 0, 0.5, 0.5], ["Se", "4i", 0.2303, 0, 0.7128], ["Se", "8j", 0.2449, 0.3303, 0.7125]], "relaxed_in": "r²SCAN", "before_relaxation": {"source": "a calculated one from the Alexandria database", "space_group": "C2/m", "cell": {"a": 6.663, "b": 11.541, "c": 7.308, "beta": 107.74}, "sites": [["Na", "2a", 0, 0, 0], ["Na", "4g", 0, 0.3357, 0], ["Cr", "4h", 0, 0.167, 0.5], ["Zr", "2d", 0, 0.5, 0.5], ["Se", "4i", 0.2258, 0, 0.7099], ["Se", "8j", 0.2422, 0.3281, 0.7101]]}}, "notes_on_the_results": {"notes": ["Through its 6 Se, each Na shares edges with 6 Na, 4 Cr and 2 Zr, and corners with 4 Cr and 2 Zr. Through its 6 Se, Cr shares edges with 6 Na, 3 Cr and 3 Zr, and corners with 6 Na. Through its 6 Se, Zr shares edges with 6 Na and 6 Cr, and corners with 6 Na.", "The formation energy is relative to bcc Na, antiferromagnetic bcc Cr, ω-Zr (lower in r²SCAN than its usual form) and trigonal Se.", "The magnetic order is undecided, since the lowest states are too close to rank with confidence.", "Its Fermi level lies about 0.3 eV above a gap of about 1.1 eV, with 1 electron between them for every 12 atoms."]}, "run_times": {"relaxation_and_ground_state": ["The learned potential PET-OMat, first guess at the structure, which DFT may not use (12 atoms): 12 s on 4 vCPUs (Intel Xeon).", "r²SCAN single point (12 atoms, 32 k-points, spin-polarised): 31 s on 4 vCPUs (Intel Xeon).", "r²SCAN single point, 20 runs (spin-polarised): from 11 s (24 atoms, 80 k-points, light settings) to 1.9 min (48 atoms, 120 k-points) on 16 vCPUs, summing to 9.8 min.", "r²SCAN relaxation, 3 runs (spin-polarised): from 22 s (12 atoms, 180 k-points, 8 steps) to 12 min (48 atoms, 120 k-points, 11 steps) on 16 vCPUs, summing to 14 min.", "r²SCAN single point with band energies, 2 runs (12 atoms, 480 k-points, spin-polarised): 51 s (bands at 27 k-points) and 1.7 min (bands at 272 k-points) on 16 vCPUs (Intel Xeon).", "Together these used 7.0 vCPU-hours."]}}